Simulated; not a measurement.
{"formula": "C6H10N4O8S2Zn", "space_group": "P-1", "property": "large polarons", "method": {"name": "r²SCAN+rVV10, by Fröhlich's model and Feynman's solution of it, from the band masses, the Born charges and the vibrations at Γ, with the response to a field in r²SCAN", "program": "dft", "known_error": "In our tests on six simple semiconductors and halides, the electrons' coupling lay within 20% of the value that follows from measurements in five (listed by Devreese, arXiv:cond-mat/0004497) and was half of it in CuCl (whose measured phonon we took from memory), and holes, edges of d or f bands and compounds of Pb, Bi or Po weren't tested."}, "notes": ["Masses are in electron masses, at the polar phonons' energy from each band edge, and α is the Fröhlich coupling. The model leaves out short-range forces, which can trap a carrier whatever its α.", "Here k is in the reciprocal vectors of the cell that is given.", "The remaining notes are on the crystal's structure and ground state.", "The gap in r²SCAN+rVV10 is typically 20 to 30% too narrow, by our tests."], "structure": {"cell": {"a": 7.04, "b": 7.286, "c": 7.344, "alpha": 61.26, "beta": 67.01, "gamma": 71.6}, "sites": [["Zn", "1a", 0, 0, 0], ["C", "2i", 0.1872, 0.8226, 0.6466], ["C", "2i", 0.2852, 0.8785, 0.4246], ["C", "2i", 0.3196, 0.085, 0.341], ["O", "2i", 0.0502, 0.3111, 0.8734], ["O", "2i", 0.194, 0.5762, 0.4044], ["O", "2i", 0.2922, 0.8866, 0.0702], ["O", "2i", 0.444, 0.3674, 0.7607], ["N", "2i", 0.1631, 0.9837, 0.6958], ["N", "2i", 0.2461, 0.1402, 0.5082], ["H", "2i", -0.0037, 0.3979, 0.7488], ["H", "2i", 0.1323, 0.6773, 0.7713], ["H", "2i", 0.198, 0.3256, 0.827], ["H", "2i", 0.2405, 0.2861, 0.4995], ["H", "2i", 0.3901, 0.1909, 0.1781], ["S", "2i", 0.338, 0.7318, 0.2756]], "relaxed_in": "r²SCAN+rVV10", "starting_structure": "a measured one from the Crystallography Open Database"}, "values": {"electron_frohlich_coupling": 8.88, "electron_polaron_binding_meV": null, "electron_polaron_mass_m_e": null, "hole_frohlich_coupling": null, "hole_polaron_binding_meV": null, "hole_polaron_mass_m_e": null, "mean_longitudinal_polar_phonon_meV": 52}, "ground_state": {"method": "r²SCAN+rVV10", "program": "dft", "energy_above_hull_meV_per_atom": 205, "magnetic_order": "none"}, "notes_on_the_results": {"notes": ["ε∞ is 2.65 and ε₀ is 4.62, and 1/ε∞ − 1/ε₀, as a mean over directions, is 0.162. The longitudinal polar modes that screen most lie between 18 and 155 meV. One mean stands for them only roughly.", "Electrons, at a point near k = (0.46, 0.21, −0.02): the conductivity mass is 6.6, and α uses ⟨√m⟩² = 9.1. Summed over the polar modes, α is 8.88, and with a mean phonon of 52 meV the length √(ħ/2mω) is 2.8 Å. The polaron is bound by 582 meV, and its mass is 1600. With the band's anisotropy, the coupling is taken to add to the polaron's mass as α = 11.64 would in a round band. By direction and band, the masses run from about 3.6 to 97 or more, so one mass stands for them only roughly. The polaron's binding and mass count as no value, since so strongly coupled a carrier may well trap itself and hop, which a large polaron's model doesn't describe.", "Holes, at a point near k = (0.4, 0.45, 0.24): the conductivity mass is 11, and α uses ⟨√m⟩² = 14. Summed over the polar modes, α is 11.13, and with a mean phonon of 51 meV the length √(ħ/2mω) is 2.3 Å. The polaron is bound by 825 meV, and its mass is 4100. With the band's anisotropy, the coupling is taken to add to the polaron's mass as α = 12.65 would in a round band. By direction and band, the masses run from about 5.2 to 30 or more, so one mass stands for them only roughly. The polaron's binding and mass are unsure, since so strongly coupled a carrier may well trap itself and hop, which a large polaron's model doesn't describe. None of these numbers for the holes counts as a value, since in r²SCAN+rVV10 another valley at a point near k = (0.12, 0.31, 0.19), or a flat stretch of the band, lies within 0.05 eV of their edge, and the model leaves that out."]}, "run_times": {"this_property": ["r²SCAN+rVV10 finite-difference Γ-point phonons with their ground state (31 atoms, 36 k-points): 6.3 min on 16 vCPUs (Intel Xeon).", "r²SCAN DFPT permittivity and Born charges with their ground state (31 atoms, 36 k-points, further k-points of its own for the field's response): 10 s on 16 vCPUs (AMD EPYC).", "r²SCAN+rVV10 single point with band energies, 6 runs (31 atoms, 36 k-points): from 3 s (bands at 1 k-point) to 38 s (bands at 393 k-points) on 16 vCPUs, summing to 99 s.", "Together these used 2.2 vCPU-hours."]}}